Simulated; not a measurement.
{"formula": "Sr2IrNbO6", "space_group": "P2_1/m", "property": "elastic stiffness", "method": {"name": "r²SCAN, from the stresses under strains of about 1% with the atoms relaxed, at 0 K", "program": "dft", "known_error": "In our tests of r²SCAN on semiconductors and insulators without moments, the bulk modulus was typically 6% from the measured one (167 crystals), and the shear modulus 4%, mostly too high (57)."}, "notes": ["The constants are the independent ones, in Voigt's notation, with x along a and y in the plane of a and b.", "The first three moduli are a polycrystal's, as Hill's means of Reuss's and Voigt's bounds, and they give the sound speeds and the Debye temperature. The hydrostatic bulk modulus is a single crystal's, in the limit of zero pressure. The minimum conductivity is Cahill's estimate of what vibrations alone would carry in the same solid fully disordered, at high temperature, and isn't the crystal's.", "An elastically stable crystal can still have unstable vibrations.", "The values leave out spin–orbit coupling.", "The remaining notes are on the crystal's structure and ground state.", "With spin–orbit coupling a gap in r²SCAN is usually too narrow, so it needn't be nearer the real one than the gap without."], "caution": "The crystal's structure or ground state is in some doubt; see the notes after the results.", "structure": {"cell": {"a": 5.602, "b": 8.011, "c": 5.639, "beta": 89.75}, "sites": [["Sr", "2e", 0.0011, 0.25, 0.5077], ["Sr", "2e", 0.5069, 0.25, 0.0044], ["Ir", "2a", 0, 0, 0], ["Nb", "2d", 0.5, 0, 0.5], ["O", "2e", 0.5221, 0.25, 0.4586], ["O", "2e", 0.9458, 0.25, 0.0785], ["O", "4f", 0.2452, 0.5092, 0.2641], ["O", "4f", 0.2639, 0.0352, 0.7541]], "relaxed_in": "r²SCAN", "starting_structure": "a calculated one from the Open Quantum Materials Database"}, "values": {"bulk_modulus_GPa": 186, "shear_modulus_GPa": 67.1, "young_modulus_GPa": 180, "poisson_ratio": 0.34, "elastically_stable": true, "elastic_constants_GPa": {"C11": 253, "C12": 112, "C13": 207, "C22": 306, "C23": 97.2, "C33": 299, "C44": 59.3, "C55": 120, "C66": 55.5, "C15": -13.7, "C25": 22.2, "C35": 18.2, "C46": -9.7}, "density_g_per_cm3": 7.3, "hydrostatic_bulk_modulus_GPa": 185, "bulk_modulus_bounds_GPa": [185, 188], "shear_modulus_bounds_GPa": [57.7, 76.5], "universal_anisotropy_index": 1.6, "bulk_over_shear_modulus": 2.78, "young_moduli_along_x_y_z_GPa": [95.4, 250, 123], "linear_compressibilities_along_x_y_z_per_TPa": [1.82, 2.18, 1.4], "longitudinal_sound_speed_km_per_s": 6.15, "transverse_sound_speed_km_per_s": 3.03, "mean_sound_speed_km_per_s": 3.4, "debye_temperature_K": 435, "minimum_lattice_thermal_conductivity_W_per_m_K": 1.3}, "ground_state": {"method": "r²SCAN", "program": "dft", "energy_above_hull_meV_per_atom": 31, "magnetic_order": "none"}, "notes_on_the_results": {"notes": ["The remaining notes are on the crystal's structure and ground state.", "In our tests on compounds of Rh, Ir, Pd, Pt or Au with oxygen or a halogen, so narrow a gap in r²SCAN was typically 45 to 65% narrower than HSE06's, which may itself be too wide."]}, "run_times": {"this_property": ["r²SCAN relaxation in a fixed cell for the elastic constants, 9 runs (20 atoms, 216 k-points): from 18 s (1 step) to 73 s (6 steps) on 16 vCPUs (AMD EPYC), summing to 7.8 min.", "r²SCAN single point for the elastic constants (20 atoms, 216 k-points): 12 s on 16 vCPUs (AMD EPYC).", "Together these used 2.1 vCPU-hours."]}}